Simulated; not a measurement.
{"formula": "Mg6IrZn5", "space_group": "P2/m", "property": "optical response and colour of a metal", "method": {"name": "r²SCAN", "program": "dft", "known_error": "In our tests on 21 metals, its reflectance near 633 nm missed the measured one by 4 percentage points in the median, but by 19 to 28 in copper, TiN and AuAl₂, and in an earlier test by 38 in VN."}, "notes": ["The spectrum is that of independent particles, without local fields or spin–orbit coupling. The free electrons' damping isn't calculated, but taken as 0.1 eV. The transitions between bands are smeared by 0.1 eV, and their lifetimes, which would smooth peaks and dips, are left out.", "A reflectance is a flat surface's at normal incidence, and the colour is that of its mirror reflection in daylight. They and ε are means over polarisations. The film is free-standing and has that mean ε, and the sunlight is AM1.5G. The sphere is far smaller than the wavelength, and a value for a range is a mean over photon energy.", "The lowest plasmon is taken as the first energy at which ε₁ rises through zero with an ε₂ under 2, or under 5 if that zero is sharp. The strongest peak of energy loss can lie far higher. Over 8 eV ε₁ often grazes zero, so the plasmon can be many eV wide, and another zero could have counted. Its energy hasn't been tested against measurement."], "values": {"unscreened_plasma_energy_of_free_electrons_eV": 5.44, "least_unscreened_plasma_energy_over_polarisations_eV": 4.21, "polarisation_of_plasmon_and_onset": "in the direction in which the crystal conducts best", "lowest_plasmon_eV": 12.55, "interband_onset_eV": null, "reflectance_percent": {"450 nm": 74, "550 nm": 76, "633 nm": 78, "650 nm": 78}, "permittivity_at_633_nm": {"ε1": -23, "ε2": 22}, "interband_ε2": {"0.5 eV": 139, "0.75 eV": 87, "1 eV": 60, "1.25 eV": 48, "1.5 eV": 37, "2 eV": 21, "3 eV": 9.5, "5 eV": 3.4}, "plasmonic_quality_−ε1/ε2_at_633_nm": 1.0, "colour_CIELAB": {"L*": 90, "a*": 1, "b*": 2, "C*": 2}, "sunlight_absorbed_by_an_opaque_piece_percent": 22, "daylight_through_a_10_nm_film_percent": 18, "width_of_hyperbolic_range_eV": 0.0, "absorption_of_a_small_sphere_in_water_um2_per_um3": {"400 to 700 nm": 11, "700 to 1350 nm": 2.3}, "mean_interband_ε2_from_800_to_2500_nm": 68}, "structure": {"cell": {"a": 4.785, "b": 6.018, "c": 7.242, "beta": 106.54}, "sites": [["Mg", "2i", 0, 0.2408, 0], ["Mg", "4o", 0.2656, 0.2437, 0.6747], ["Ir", "1d", 0.5, 0, 0], ["Zn", "1e", 0.5, 0.5, 0], ["Zn", "2m", 0.2608, 0, 0.329], ["Zn", "2n", 0.2506, 0.5, 0.3452]], "relaxed_in": "r²SCAN", "starting_structure": "a calculated one from the Alexandria database"}, "ground_state": {"method": "r²SCAN", "program": "dft", "energy_above_hull_meV_per_atom": 73, "magnetic_order": "none"}, "notes_on_the_results": {"notes": ["The free electrons' plasma energy is 5.44 eV (6.0 nearly perpendicular to the bc plane, 5.9 along b and 4.2 at 5° from c). The plasmon is given for light polarised in the direction in which the crystal conducts best. With the transitions between bands, the lowest plasmon lies at 12.55 eV, where that polarisation's ε₁ rises through zero and ε₂, with the free electrons' part, is 0.68.", "For light polarised in the direction in which the crystal conducts best, the ε₂ of the transitions between bands is already over 1 at 0.3 eV, the lowest energy that is looked at, so no onset is given. A clear window, in which it stays under 1 just above the plasmon, is looked for only where the plasmon lies under 5 eV.", "At 633 nm, depending on the polarisation, the reflectance runs from 73 to 82%, a contrast of 8 points by the unrounded values.", "The absorption of a small sphere of it in water has no strong, clear peak between 0.5 and 5 eV, but rises to 129 μm² per μm³ by 5 eV. The sphere's plasmon needs ε₁ near −3.5 and a small ε₂."]}, "run_times": {"this_property": ["r²SCAN single point with independent-particle optics (12 atoms, 324 k-points, 135 bands, k·p interpolation between the k-points): 55 s on 16 vCPUs (AMD EPYC)."]}}